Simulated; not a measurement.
{"formula": "Sc13Ga2", "space_group": "P-1", "property": "relaxed structure and formation energy", "method": {"name": "r²SCAN", "program": "dft", "known_error": "On alloys and other crystals with few anions or none in our tests, it missed measured formation enthalpies by 0.05 eV per atom and volumes by 1.5% on average. Its competing phases and elements may have used any of our builds. Put on one zero, their energies agreed within 0.13 meV per atom in nine of ten, but about one magnetic run in fifty ended in another state."}, "notes": ["A learned potential took the relaxation's first steps, and DFT finished it. No distortion of lower symmetry was looked for, except any that an order of spins or orbitals brings, so the crystal may be unstable against one.", "The hull is built from a list of measured and predicted phases of these elements, in the same method. Most of those were relaxed by a learned potential and then loosely by DFT, which in a few left the potential's cell as it was.", "In our tests the cohesive energies of 22 transition metals missed by 0.4 eV per atom on average, and a compound carries its elements' errors in proportion.", "The states at the Fermi level are averaged over about 0.1 eV.", "A label such as Sc1 counts that element's sites, in the structure's order.", "The formation energy is relative to hcp Sc (ferromagnetic in r²SCAN, unlike the real metal; the moments lower that metal by about 40 meV per Sc atom) and α-Ga.", "Our list of phases has no other structure of this formula, so none was compared."], "caution": "Some of these results are doubtful; see the notes after them.", "values": {"formation_energy_eV_per_atom": -0.114, "energy_above_hull_meV_per_atom": 104, "cohesive_energy_eV_per_atom": 3.98, "band_gap_eV": 0.0, "states_at_fermi_level_per_eV_per_atom": 0.98, "unenhanced_sommerfeld_coefficient_mJ_per_K2_per_mol_of_atoms": 2.32, "density_g_per_cm3": 3.43, "volume_Å3_per_atom": 23.36, "magnetic_order": "ferrimagnetic", "kind_of_order_is_decided_in_this_method": false, "net_moment_μB_per_formula_unit": 0.74, "dimensions_of_bonding": 3, "is_polar": false, "nearest_neighbours_Å": {"Sc–Ga": 2.78, "Sc–Sc": 3.01}, "neighbours": {"Sc1": "2 Ga at 2.78 Å (180° apart) and 12 Sc at 3.08 to 3.77 Å", "Sc2 and Sc7": "2 Ga at 2.82 to 3.16 Å and 10 Sc at 3.06 to 3.66 Å", "Sc3": "2 Ga at 2.87 and 3.17 Å and 9 Sc at 3.14 to 3.56 Å", "Sc4": "11 Sc at 3.08 to 3.62 Å and 1 Ga at 3.16 Å", "Sc5": "11 Sc at 3.10 to 3.39 Å", "Sc6": "1 Ga at 2.82 Å and 10 Sc at 3.01 to 3.52 Å", "Ga": "9 Sc at 2.78 to 3.17 Å"}, "lowest_mixture_of_other_formulas": [{"formula": "Sc", "share_of_atoms": 0.6}, {"formula": "Sc2Ga", "space_group": "P6_3/mmc", "share_of_atoms": 0.4, "formation_energy_eV_per_atom": -0.543, "structure_is_by_analogy": true}], "energy_above_that_mixture_meV_per_atom": 104}, "structure": {"cell": {"a": 6.103, "b": 7.802, "c": 8.349, "alpha": 63.91, "beta": 89.32, "gamma": 79.74}, "sites": [["Sc", "1a", 0, 0, 0], ["Sc", "2i", 0.0369, 0.5039, 0.6999], ["Sc", "2i", 0.2311, 0.0076, 0.5768], ["Sc", "2i", 0.2539, 0.2036, 0.1595], ["Sc", "2i", 0.2755, 0.6457, 0.9653], ["Sc", "2i", 0.4415, 0.1709, 0.8191], ["Sc", "2i", 0.4756, 0.3952, 0.383], ["Ga", "2i", 0.1609, 0.7765, 0.3557]], "relaxed_in": "r²SCAN", "before_relaxation": {"source": "a calculated one from the Alexandria database", "space_group": "P-1", "cell": {"a": 6.077, "b": 7.836, "c": 8.351, "alpha": 63.33, "beta": 89.19, "gamma": 79.5}, "sites": [["Sc", "1a", 0, 0, 0], ["Sc", "2i", 0.0359, 0.5017, 0.7065], ["Sc", "2i", 0.2367, 0.0085, 0.5721], ["Sc", "2i", 0.2577, 0.2069, 0.1547], ["Sc", "2i", 0.2748, 0.6479, 0.9628], ["Sc", "2i", 0.443, 0.1714, 0.8158], ["Sc", "2i", 0.4742, 0.3981, 0.3793], ["Ga", "2i", 0.1561, 0.776, 0.3603]]}}, "notes_on_the_results": {"notes": ["The magnetic order is undecided, since the lowest states are too close to rank with confidence. DFT often gives a metal weak moments that the real one lacks, so this one's may not be real."]}, "run_times": {"relaxation_and_ground_state": ["The learned potential PET-MAD, first guess at the structure, which DFT may not use (15 atoms): 10 s on 4 vCPUs (Intel Xeon).", "r²SCAN single point, 56 runs: from 23 s (15 atoms, 140 k-points, light settings) to 4.6 min (15 atoms, 140 k-points, spin-polarised, light settings) on 16 vCPUs, summing to 1.8 h.", "r²SCAN relaxation, 5 runs (15 atoms, spin-polarised): from 66 s (120 k-points, 6 steps) to 8.9 min (280 k-points, 2 steps) on 16 vCPUs, summing to 26 min.", "r²SCAN single point with band energies (15 atoms, 280 k-points, bands at 370 k-points, spin-polarised): 10 min on 16 vCPUs (Intel Xeon).", "Together these used 39 vCPU-hours."]}}